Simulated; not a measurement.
{"property": "adsorption energy", "adsorbate": "NbCl5", "adsorbate_name": "niobium pentachloride", "adsorbate_formula": "Cl5Nb", "surface": "bare anatase TiO₂(101)", "series": ["Adsorption of the compounds MCl5 on bare anatase TiO₂(101), changing the central atom M", "Adsorption of NbCl5 on bare oxides, changing the oxide"], "definition": "The energy of the slab with one adsorbate, less those of the relaxed clean slab and the free adsorbate, so that a negative one means binding. It has no zero-point, thermal or spin–orbit term.", "method": "Plane-wave PAW DFT, with a dipole correction and Gaussian smearing of 0.01 eV, extrapolated to none. r²SCAN+rVV10 relaxed the slabs at a cutoff of 570 eV with the Γ point. rev-vdW-DF2, RPBE-D3, HSE06-D3 and ωB97M-V are self-consistent single points on those structures, at 510 eV (570 for ωB97M-V). D3 is the dftd3 library's, with zero damping for RPBE and Becke–Johnson damping for HSE06. The free adsorbate is in a box, at Γ. The DFT code's cutoffs are the middle of a smooth edge, and its single points have its search for lower electronic states. The slab's runs have no spin, and that with the adsorbate was tested for a magnetic state.", "slab": "The slab was cut from the bulk crystal, with 4 corrugated layers, of which the lowest is held. Its back is bare and relaxed. Its cell has 96 O and 48 Ti, and one adsorbate on one side, which is 0.86 per nm².", "search": "The learned potential PET-MAD with D3 and another learned potential proposed poses from 208 starts and 48 further moves. DFT took a few steps in 11 trials, and went on to relax 4. The search was for the whole molecule, and didn't look for its reactions, whose products may lie much lower. Starts were put in contact, so a barrier may lie between the gas and a structure here.", "known_errors": "Against 25 measured energies of small molecules on bare MgO, TiO₂ and ZnO, r²SCAN+rVV10 passed our check. It missed them by 0.12 eV on average (20% of their mean), always binding too strongly, and changes between like cases by 0.08 eV (23%). The other methods' errors in the energies were 9% in rev-vdW-DF2, 17% in RPBE-D3, 24% in HSE06-D3 and 19% in ωB97M-V. None of those adsorbates had Cl or Nb, so this case counts as unchecked. In 76 adsorptions of molecules on silicon and, less often, its oxide and nitride, mostly weak ones, the mean differences from our values corrected to CCSD(T) were 8% (0.05 eV) for r²SCAN+rVV10, 10% for rev-vdW-DF2, 12% for ωB97M-V, 15% for RPBE-D3 and 17% for HSE06-D3. In 70 random cases, two searches that were at least as thorough as this one differed by over 0.05 eV in five (by up to 1.2 eV, or about 50%), and in a sixth only one of them found a minimum with the molecule whole. So a lower structure is missed in a few per cent or more. In 25 cases, 1.3 to 2 times the area moved the energy by 0.02 eV on average (1%), and 0.19 at most. In 27 cases on nine crystalline faces, a slab half as thick again moved it by 0.01 eV on average (1%) and 0.08 at most, but on rutile TiO₂(110) the thickness moved it by up to 0.3 eV (12%).", "adsorption_energy_eV": {"r²SCAN+rVV10": -2.04, "rev-vdW-DF2": -1.64, "RPBE-D3": -1.56, "HSE06-D3": -2.34, "ωB97M-V": -2.16}, "agreement": "The 5 functionals agree on the sign. They span 0.78 eV, or 38% of r²SCAN+rVV10's value.", "lower_product_from_another_start": {"about": "So in r²SCAN+rVV10 the whole adsorbate is at best metastable. The barrier to this wasn't calculated and may be high, and other products may lie lower.", "binding": "It is split into Cl4Nb (bonded to the surface's O and Ti) and Cl (bonded to the surface's Ti). Within the adsorbate 1 Nb–Cl bond opened.", "energy_from_the_same_zero_eV": {"r²SCAN+rVV10": -2.51, "rev-vdW-DF2": -1.99, "RPBE-D3": -1.79, "HSE06-D3": -2.81, "ωB97M-V": -2.61}}, "log10_of_the_desorption_rate_per_s": {"about": "Only an estimate, which takes the binding energy for the barrier. Its prefactor of 1e16 per second is assumed, and could be off by two or three powers of ten. Each 0.1 eV of error in the energy is about another, and r²SCAN+rVV10 mostly binds too strongly, so the true rate is probably higher, and may lie outside the range. A reaction may come first.", "150 °C": {"r²SCAN+rVV10": -8, "range_over_the_functionals": [-12, -3]}, "300 °C": {"r²SCAN+rVV10": -2, "range_over_the_functionals": [-5, 2]}}, "in_r²SCAN+rVV10": {"geometry": {"about": "A bond here is a distance within 0.4 Å of the sum of two covalent radii, or 0.3 Å with H.", "binding": "Its Nb is bonded to 1 O of the surface; 3 of its Cl are each bonded to 1 Ti of the surface.", "bonds_to_the_surface": {"adsorbate Nb (which had bonds to 5 Cl) to surface O (which had bonds to 2 Ti)": {"ang": [1.88], "bond_index_ICOBI": [1.04]}, "adsorbate Cl (which had bonds to 1 Nb) to surface Ti (which had bonds to 5 O)": {"ang": [2.51, 2.67, 2.69], "bond_index_ICOBI": [0.42, 0.28, 0.24]}}, "height_of_its_lowest_Cl_over_the_outermost_O_ang": 1.57, "its_most_changed_bonds_free_and_adsorbed_ang": {"Nb–Cl": [[2.272, 2.547], [2.324, 2.521], [2.273, 2.427], [2.272, 2.299]]}, "largest_move_in_the_slab_but_for_H_ang": {"O": 0.32}, "shortest_distance_to_its_periodic_images_ang": 6.09}, "parts_of_the_energy_eV": {"straining_the_slab": 1.87, "straining_the_adsorbate": 2.1, "between_its_periodic_images_without_the_slab": 0.0, "joining_the_two_in_those_shapes": -6.01}, "rVV10's_term_within_the_whole_eV": -0.62, "bader_charges_e": {"net_on_the_adsorbate's_atoms": -0.17, "at_its_closest_bonds_before_and_after": {"adsorbate Nb (which had bonds to 5 Cl)": [2.41, 2.53], "surface O (which had bonds to 2 Ti)": [-1.04, -1.17], "adsorbate Cl (which had bonds to 1 Nb)": [-0.47, -0.57], "surface Ti (which had bonds to 5 O)": [2.29, 2.32]}}, "dipole_of_the_free_adsorbate_debye": 0.01, "shift_of_the_vacuum_level_on_adsorption_eV": 0.57, "vibrations": {"about": "Harmonic and unscaled. The slab is fixed but for atoms bonded to the adsorbate (unless 6.5 or more times as heavy as their partner), so some modes are partly the slab's. The zero-point change is with all of it fixed. The adsorbed list has only modes with over 12% of their kinetic energy on the adsorbate, so it may lack the Nb–O stretching against the surface, in which mostly the slab's lighter atom moves. Modes against the surface are rough, and those under 100 cm⁻¹ aren't listed.", "free_per_cm": [433, 431, 396, 392, 320, 182, 182, 176, 147, 147], "adsorbed_per_cm": [421, 409, 406, 391, 364, 344, 338, 307, 275, 272, 231, 229, 222, 219, 197, 179, 156, 135, 121, 108], "change_of_zero_point_energy_on_adsorption_eV": 0.03}, "other_relaxed_structures": [{"binding": "Its Nb is bonded to 1 O of the surface; 2 of its Cl are each bonded to 1 Ti of the surface.", "closest_bonds": ["adsorbate Nb (which had bonds to 5 Cl) to surface O (which had bonds to 2 Ti), 1.98 Å", "adsorbate Cl (which had bonds to 1 Nb) to surface Ti (which had bonds to 5 O), 2.60 Å"], "energy_from_the_same_zero_eV": -2.0}], "structure": {"about": "In Å, from the slab's nearest atom, with z along the outward normal.", "cell_ang": [[11.325, 0.0, 0.0], [0.0, 10.247, 0.0], [0.0, 0.0, 34.0]], "adsorbate": ["Nb 0.15 0.29 1.85", "Cl 1.50 2.30 1.63", "Cl -0.43 -2.18 1.61", "Cl -0.92 0.08 3.87", "Cl -1.70 1.96 1.50", "Cl 2.14 -0.55 2.64"], "nearest_atoms_of_the_slab": ["O 0.00 0.00 0.00", "Ti -0.13 -1.92 -0.87", "Ti -2.00 3.29 -0.80", "Ti 1.80 3.30 -0.85", "O -2.04 -2.29 -0.86", "O -0.10 2.86 -0.94", "O -1.99 1.34 -1.57", "O 1.77 4.95 -0.06", "O 3.67 -0.19 -0.11", "O -3.89 2.78 -0.72", "O 1.78 -2.30 -0.75", "O 3.69 2.79 -0.73", "O 1.79 1.38 -1.56", "O -1.99 4.94 -0.05", "O -0.12 -3.72 -1.48", "O -3.87 -0.22 -0.11", "Ti -0.11 1.08 -1.72", "Ti -3.88 0.96 -1.52"]}}, "orbital_levels_from_the_vacuum_eV": {"about": "A thin slab's edges differ from a thick crystal's, and may be those of either face. An empty level within 1.2 eV of the vacuum is left out.", "r²SCAN+rVV10": {"clean_slab_over_the_whole_zone": {"highest_filled": -7.73, "lowest_empty": -4.96}, "free_adsorbate": {"highest_filled": -8.13, "lowest_empty": -4.95}, "clean_slab_on_the_mesh": {"highest_filled": -7.85, "lowest_empty": -4.96}, "with_the_adsorbate_on_the_mesh": {"highest_filled": -8.0, "lowest_empty": -5.53, "shares_of_those_on_the_adsorbate": [0.92, 0.0]}}, "HSE06": {"clean_slab_over_the_whole_zone": {"highest_filled": -8.46, "lowest_empty": -4.55}, "free_adsorbate": {"highest_filled": -8.76, "lowest_empty": -4.71}, "clean_slab_on_the_mesh": {"highest_filled": -8.58, "lowest_empty": -4.55}, "with_the_adsorbate_on_the_mesh": {"highest_filled": -8.63, "lowest_empty": -5.12, "shares_of_those_on_the_adsorbate": [0.93, 0.0]}}}, "runs_below": "They are those on the slab with its adsorbate, and any that ran out of memory. The references' had like inputs, and are left out with their warnings. The first steps were stopped after six on purpose, which the DFT code can call a failure.", "run_times": ["relaxations with a learned potential, and not DFT (150 atoms): 33 s on one shared H100.", "search for poses with the learned potential PET-MAD-S 1.6.0 and D3 (150 atoms): 1,510 s on 16 vCPUs (AMD EPYC).", "r²SCAN+rVV10 first steps from several poses in the DFT code, 3 runs (150 atoms): 204 to 1,025 s each on 8 vCPUs (AMD EPYC, Intel Xeon).", "r²SCAN+rVV10 relaxation, 4 runs (150 atoms): 142 to 277 s each on 8 vCPUs (AMD EPYC, Intel Xeon).", "r²SCAN+rVV10 forces at displaced structures, for vibrations, in the DFT code (150 atoms): 2,311 s on 8 vCPUs (AMD EPYC).", "run in the DFT code that needed more memory, 3 runs: 277 to 1,658 s each on 8 vCPUs (AMD EPYC, Intel Xeon).", "r²SCAN+rVV10 single point (150 atoms): 415 s on 16 vCPUs (Intel Xeon).", "r²SCAN+rVV10 single point, 2 runs (150 atoms): 238 to 413 s each on 8 vCPUs (AMD EPYC, Intel Xeon).", "rev-vdW-DF2 and RPBE single points, 2 runs (150 atoms): 66 to 86 s each on 8 vCPUs (AMD EPYC, Intel Xeon).", "HSE06 single point, 2 runs (150 atoms): 557 to 1,014 s each on 8 vCPUs (AMD EPYC, Intel Xeon).", "ωB97M-V single point, 2 runs (150 atoms): 1,080 to 1,887 s each on 16 vCPUs (AMD EPYC, Intel Xeon)."]}